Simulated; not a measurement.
{"formula": "LiNb3O8", "space_group": "Cmcm", "property": "Seebeck coefficient against doping and temperature", "of": {"carriers": "holes"}, "method": {"name": "Boltzmann equation at a constant relaxation time, on HSE06's bands with spin–orbit coupling, as our own script fitted them to its levels and r²SCAN's", "program": "The DFT code and BoltzTraP2 26.3.1", "known_error": "In our only tests with gaps over 1 eV in r²SCAN, on three oxides and TiCoSb, whose gaps reach 2.2 eV, it fell short of all 14 measured coefficients, typically by a third. Our checks add no k-points between the lines that a note describes, so a value can occasionally be off by several times what they show, above all where many bands cross near an edge, as in a supercell."}, "notes": ["Each mass is that of one parabolic band with as many holes and the same conductivity or Seebeck coefficient.", "While one sign of carrier conducts, the coefficient depends on how the relaxation time changes with energy, and not on its length. The second set of values has scattering in proportion to the density of states, which in doped crystals missed measurements by more, nearly always falling short, and sometimes had the wrong sign.", "Doping only moves the Fermi level in the static crystal's bands, which is crude at 10²¹ per cm³. Phonon drag and polarons are left out, and whether the crystal can be so doped or so heated isn't calculated.", "The remaining notes are on the crystal's structure and ground state.", "In a wide-gap oxide of Ti, V, Nb, Ta, Mo or W, the gap in r²SCAN is typically 0 to 15% below the measured edge of absorption, by our tests."], "caution": "Some of these results are doubtful; see the notes after them.", "values": {"net_doping_per_cm3": [1e+18, 1e+19, 1e+20, 1e+21], "seebeck_coefficient_microvolt_per_K": {"300 K": [736, 537, 339, 144], "600 K": [791, 592, 394, 195], "900 K": [822, 623, 425, 226]}, "seebeck_coefficient_with_scattering_by_density_of_states_microvolt_per_K": {"300 K": [728, 529, 331, 139], "600 K": [784, 585, 387, 188], "900 K": [807, 609, 410, 210]}, "seebeck_coefficient_by_axis_microvolt_per_K": {"a": {"300 K": [745, 547, 349, 153], "600 K": [793, 594, 396, 195], "900 K": [819, 621, 422, 222]}, "b": {"300 K": [null, null, null, null], "600 K": [889, 690, 490, 278], "900 K": [877, 679, 480, 273]}, "c": {"300 K": [709, 511, 312, 110], "600 K": [768, 569, 371, 176], "900 K": [812, 613, 415, 220]}}, "conductivity_over_relaxation_time_1e18_per_ohm_m_s": {"300 K": [0.0052, 0.052, 0.51, 4.9], "600 K": [0.0045, 0.045, 0.44, 4.3], "900 K": [0.0038, 0.038, 0.38, 3.6]}, "conductivity_over_relaxation_time_by_axis_1e18_per_ohm_m_s": {"a": {"300 K": [0.0098, 0.098, 0.98, 9.7], "600 K": [0.0089, 0.089, 0.89, 8.6], "900 K": [0.0076, 0.076, 0.76, 7.3]}, "b": {"300 K": [null, null, null, null], "600 K": [0.0007, 0.007, 0.071, 0.83], "900 K": [0.00086, 0.0086, 0.086, 0.91]}, "c": {"300 K": [0.0054, 0.054, 0.54, 4.5], "600 K": [0.0038, 0.038, 0.37, 3.3], "900 K": [0.003, 0.03, 0.3, 2.7]}}, "fermi_level_below_the_valence_band_top_eV": {"300 K": [-0.17, -0.11, -0.05, 0.03], "600 K": [-0.38, -0.26, -0.14, -0.01], "900 K": [-0.61, -0.43, -0.25, -0.06]}, "conductivity_mass_in_electron_masses": {"300 K": [5.5, 5.5, 5.5, 5.8], "600 K": [6.3, 6.3, 6.3, 6.6], "900 K": [7.4, 7.4, 7.4, 7.7]}, "seebeck_mass_in_electron_masses": {"300 K": [6.5, 6.5, 6.4, 5.7], "600 K": [5.0, 5.0, 5.0, 4.6], "900 K": [4.2, 4.2, 4.2, 4.0]}, "highest_power_factor_over_relaxation_time_1e10_W_per_m_K2_s": {"300 K": 10, "600 K": 16, "900 K": 19}, "doping_at_that_power_factor_per_cm3": {"300 K": 7e+20, "600 K": 1e+21, "900 K": 1e+21}, "seebeck_coefficient_at_that_power_factor_microvolt_per_K": {"300 K": 175, "600 K": 195, "900 K": 226}, "gap_of_these_bands_eV": 4.15}, "structure": {"cell": {"a": 3.804, "b": 20.675, "c": 8.832}, "sites": [["Li", "4c", 0, 0.0139, 0.25], ["Nb", "4c", 0, 0.2596, 0.25], ["Nb", "8f", 0, 0.1274, 0.5562], ["O", "4c", 0, 0.788, 0.25], ["O", "4c", 0, 0.9208, 0.25], ["O", "8f", 0, 0.0645, 0.0746], ["O", "8f", 0, 0.2039, 0.0919], ["O", "8f", 0, 0.3469, 0.0909]], "relaxed_in": "r²SCAN", "starting_structure": "a guess, made by putting other elements into another crystal's structure, and relaxing or resizing it with learned potentials"}, "ground_state": {"method": "r²SCAN", "program": "dft", "energy_above_hull_meV_per_atom": 36, "magnetic_order": "none"}, "notes_on_the_results": {"notes": ["The holes are so heavy that they may hop rather than move in bands, which the calculation assumes.", "The bands are r²SCAN's, corrected by a fit to HSE06's own levels at 36 k-points. Near the edges the fit misses a point that is left out of it by about 2 meV, on average.", "The bands have a gap of 4.15 eV, against a gap of 3.13 eV in r²SCAN with spin–orbit coupling.", "Within 0.3 eV of their top, the valence bands have maxima at the zone-boundary point k = (0.5, 0.5, 0.5) (one valley, shared by 2 bands), at Γ (one valley, 0.05 eV lower), at a point near k = (0.33, 0, 0) (2 valleys, 0.18 eV lower) and at a point near k = (0.32, 0.01, 0) (2 valleys, 0.29 eV lower). Here k is in the reciprocal axes of the conventional cell. Valleys with a barrier of under 15 meV between them count as one. Where two bands cross, the interpolation can make the crossing look like a valley.", "The sums count the calculated bands' states within 1.2 eV of the band edges, with BoltzTraP2's limit on the Fermi function's argument (fd._FD_XMAX) set to 60. For the second set, our script finds the mean squared velocity at each energy in bins of 0.005 meV, on up to eight randomly shifted k-meshes.", "BoltzTraP2 interpolated the bands from 425 k-points that symmetry leaves distinct, and misses further points near the edges by about 1 meV. The crystal's lattice planes lie up to 10.3 Å apart, so each k-point near a band edge was put on a line of 16 across the zone, at right angles to those planes. As a check, the sums were repeated with lines of half as many, and with a Fourier series that is smoother from one line to the next, each time with other random shifts. That changes the given tables of Seebeck coefficients and conductivities by 4% or less, with a coefficient's size taken as at least 86 μV/K and at most 500. Any that it changes by over 5%, or doesn't give, is null, as is an axis's coefficient wherever its conductivity is. So is any mass or power factor that rests on one, or itself changes by over 10%, or whose best doping isn't settled.", "The values without an axis are for grains of all orientations side by side. It can conduct under 5% as well along b as it does at best, so the coefficient there is of little use.", "The highest power factor is sought among the dopings of 10¹⁷ to 10²¹ per cm³ that give the coefficient the carriers' own sign, and leave the Fermi level within 0.5 eV of the gap. At 600 and 900 K it is still rising at one of those limits.", "The remaining notes are on the crystal's structure and ground state.", "The crystal lies 36 meV per atom above another structure of this formula, a measured one (COD 9015591) in space group P2_1/c."]}, "run_times": {"this_property": ["r²SCAN+SOC single point with band energies, 6 runs (24 atoms, 36 k-points): from 14 s (bands at 6 k-points) to 33 s (bands at 43 k-points) on 16 vCPUs (AMD EPYC), summing to 2.5 min.", "Gaussian-process model of a hybrid's correction to the bands, 3 runs: 1 to 2 s each on 4 vCPUs (AMD EPYC), summing to 5 s.", "HSE06+SOC single point with band energies, 3 runs (24 atoms, 10 k-points, light settings): from 73 s (bands at 9 k-points) to 88 s (bands at 12 k-points) on 32 vCPUs (AMD EPYC), summing to 3.9 min.", "r²SCAN+SOC single point with band energies, 4 runs (24 atoms, 36 k-points, bands at 79 k-points): 2.0 to 2.1 min each on 16 vCPUs (Intel Xeon), summing to 8.3 min.", "BoltzTraP2, band interpolation and Boltzmann transport, 3 runs (24 atoms, 19 bands): from 22 s to 26 s (both of those: 425 irreducible k-points) on 4 vCPUs (AMD EPYC), summing to 72 s.", "BoltzTraP2, band interpolation and search for valleys (24 atoms, 19 bands, 115 irreducible k-points): 4 s on 4 vCPUs (AMD EPYC).", "Together these used 5.1 vCPU-hours."]}}